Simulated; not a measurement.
{"formula": "Ti6CN2", "space_group": "P4_2/mnm", "property": "phonon-limited electrical resistivity", "method": {"name": "Harmonic phonons and their coupling to the electrons by linear response in r²SCAN, without spin–orbit coupling, and then the Boltzmann equation, whose result our own script scales to the converged plasma energy", "program": "dft", "known_error": "In our tests it gave 0.35 to 1.6 times the measured resistivities of 37 compounds, and typically 0.85 times."}, "notes": ["The mesh of phonons stands for a supercell 14 Å wide. The electrons' smearing of 0.4 eV, with which the phonons were calculated, can hide a weak charge-density wave. For the sums over the Fermi surface, the phonons and their coupling were interpolated onto a much denser mesh.", "The resistivity that is given without an axis is the inverse of the conductivity's mean over directions, the mean free path is a mean too, and the plasma energy a root mean square.", "In our tests on 20 superconductors, λ in r²SCAN was typically 1.5 times the value inferred from experiment."], "structure": {"cell": {"a": 4.958, "c": 9.179}, "sites": [["Ti", "4f", 0.2983, 0.2983, 0], ["Ti", "8j", 0.2972, 0.2972, 0.3302], ["C", "2a", 0, 0, 0], ["N", "4e", 0, 0, 0.3344]], "relaxed_in": "r²SCAN", "starting_structure": "a calculated one from the Alexandria database"}, "values": {"resistivity_300K_microohm_cm": 29, "resistivity_by_axis_300K_microohm_cm": {"a": 37, "c": 20}, "resistivity_rise_300K_percent_per_K": 0.44, "resistivity_77K_microohm_cm": 2.0, "resistivity_of_8nm_wire_along_best_of_three_axes_300K_microohm_cm": 29, "current_weighted_mean_free_path_300K_nm": 5.3, "drude_lifetime_300K_fs": 15, "electronic_thermal_conductivity_by_wiedemann_franz_300K_W_per_m_K": 25, "plasma_energy_eV": 3.4, "plasma_energy_by_axis_eV": {"a": 3.1, "c": 4.0}, "root_mean_square_fermi_speed_1e6_m_per_s": 0.33, "states_of_both_spins_at_fermi_level_per_eV_per_atom": 0.49, "electron_phonon_coupling_lambda": 0.32, "transport_electron_phonon_coupling": 0.34, "phonon_energy_below_which_half_of_the_transport_coupling_lies_meV": 31, "phonon_energy_below_which_half_of_the_resistivity_at_77K_lies_meV": 26}, "ground_state": {"method": "r²SCAN", "program": "dft", "energy_above_hull_meV_per_atom": 0, "magnetic_order": "none"}, "notes_on_the_results": {"notes": ["In μΩ cm, the resistivity is 1207 times the transport coupling, λ_tr, over the square of the plasma energy in eV, times 0.84 for how fully 300 K excites the phonons, and times 0.98 for the rest: the current favours the states that scatter least, and the bands change within kT of the Fermi level. The rise with temperature and the value at 77 K are by Ziman's formula, which at 77 K lay 10 to 80% above the full Boltzmann equation in our tests.", "The wire is a square one along c, the best of three directions at right angles, whose walls scatter every electron diffusely. Wires in other directions may differ: in our two tests on cubic metals, they gave up to 7% more in NiAl, and about twice as much in ReO₃.", "The mean free path isn't scaled to the converged plasma energy, and its convergence with the mesh for the Fermi surface wasn't checked. With an eighth of the points on the mesh for the Fermi surface, the resistivity comes out 5% lower, and changes by up to 6% along single directions, and the wire's differs by 17%. That is usually mostly the coarser mesh's own error, and no error bar. The density of states on the mesh for the Fermi surface is 4% below the converged one, so λ is probably about as much too low. The figure that is given for the states at the Fermi level is the converged one, and not the mesh's. The phonons' own mesh wasn't refined. At q = (0, 0, 0.5), q = (0.5, 0, 0.5) and q = (0.5, 0.5, 0.5) in the reciprocal axes of the cell that is given, where a distortion would double the primitive cell, the phonons are merely interpolated, so an instability there could be missed."]}, "run_times": {"this_property": ["r²SCAN single point, 2 runs (18 atoms): 6 s (75 k-points) and 12 s (384 k-points) on 4 vCPUs.", "r²SCAN relaxation (18 atoms, 192 k-points, 2 steps): 26 s on 4 vCPUs (Intel Xeon Platinum 8375C).", "r²SCAN DFPT electron–phonon coupling with its ground state, Boltzmann resistivity and Eliashberg equations (18 atoms, 64 k-points, 8-point q-mesh, 1,728-point fine k- and q-mesh): 61 min on 60 vCPUs (AMD EPYC).", "Together these used 61 vCPU-hours."]}}